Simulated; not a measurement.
{"formula": "InGeSe", "space_group": "R-3m", "property": "point defect", "of": {"defect": "Cl on Se's site"}, "method": {"name": "DD-RSH-CAM supercell at one k-point, with the atoms held where r²SCAN+rVV10 left them after a search in PBEsol, and corrected for its size", "program": "VASP 6.6.1, with our DFT code for the band gap and the permittivities, and pydefect 0.10.1 for the correction", "known_error": "Seventeen donors' levels were 0.19 eV from measured ones on average, but the six deeper than 0.1 eV were 0.4 off and the worst 1.7."}, "notes": ["Those differ slightly, which adds to the error of any difference between the runs, and can by itself fail a check.", "Charges from +1 to −1 were calculated, in a supercell of 48 atoms whose images lie 10.6 Å apart. There, at one mean-value k-point, away from Γ, VASP relaxed eleven defect structures with PBEsol, and then, with r²SCAN+rVV10, the best at each charge that the defect held. A relaxation stops, often at its first step in the second functional, once it is predicted to gain under 4 meV more in the first or 8 meV in the second, and that gain is counted. One that runs out of steps may have up to 50 meV left. The size correction (after Kumagai and Oba) uses a static permittivity of 8.6 to 12.0 by axis, from our DFT code's perturbation theory with r²SCAN. That functional gives this crystal a direct gap of only 0.43 eV, so the permittivity is a rough one, from a coarse k-mesh that avoids the points of high symmetry.", "Only the nearest neighbours are listed, so longer bonds may be left out.", "A shallow level's depth isn't the hybrid's own, since the model takes its mass and permittivity from the study in r²SCAN."], "caution": "The crystal's structure or ground state is in some doubt; see the notes after the results.", "values": {"host_band_gap_eV": 0.94, "stable_charges": [1, 0], "transition_levels": [{"charges": "+1/0", "above_valence_band_eV": 0.93, "below_conduction_band_eV": 0.01, "kind": "shallow donor"}]}, "structure": {"cell": {"a": 4.016, "c": 35.146}, "sites": [["In", "6c", 0, 0, 0.2529], ["Ge", "6c", 0, 0, 0.1784], ["Se", "6c", 0, 0, 0.3779]], "relaxed_in": "r²SCAN+rVV10", "starting_structure": "a calculated one from the Alexandria database"}, "ground_state": {"method": "r²SCAN+rVV10", "program": "our DFT code", "energy_above_hull_meV_per_atom": 6, "magnetic_order": "none"}, "notes_on_the_results": {"notes": ["VASP then ran DD-RSH-CAM on three of the defect's structures and on the perfect cell, with the atoms held. Those are the states that were stable in r²SCAN or might become so, and the hybrid hasn't tested any other charge. The valence-band top is the perfect cell's highest level, moved by r²SCAN's step from its k-point to the true top, and the gap of 0.9 eV is DD-RSH-CAM's by our DFT code. DD-RSH-CAM's share of exact exchange falls from 100% at short range to 10% at long range, which is the inverse of the crystal's electronic permittivity, and is half way between at 0.4 Å.", "As the Fermi level rises through the gap, the defect's charge goes from +1 to 0. (+1/0) is shallow: no deeper state of its electron was found, and a hydrogen-like model with a calculated band mass of 0.086 free-electron masses binds it by roughly 0.01 eV. No negative state was found to be stable in the gap (though the crossing (+1/−1) lies only 0.17 eV inside the conduction band).", "Counting from the valence-band top, the study from r²SCAN+rVV10's energies, in HSE06's gap of 0.7 eV, has (+1/0) shallow, about 0.01 eV from the conduction-band bottom by a hydrogen-like model.", "At a charge of +1, it has 3 In at 2.70 Å, where Se had 3 In at 2.64 Å, and lies 0.4 Å off the site.", "In DD-RSH-CAM some of the charge is in a band at a charge of 0, so that state is left out.", "These further numbers aren't settled. A state at a charge of 0 isn't counted, since some of the charge is in a band. If it is counted, then by DD-RSH-CAM's own states, at +1, 0 and −1, (+1/0) lies 0.41 eV inside the conduction band. The energy of so spread an electron depends on the cell. At its one k-point, the perfect crystal's lowest empty level lies 0.79 eV above the conduction-band bottom, and the electron gains up to 0.18 eV by exchange with itself.", "The remaining notes are on the crystal's structure and ground state.", "In r²SCAN+rVV10, a gap as narrow as this crystal's is often half the real one, or less."]}, "run_times": {"this_property": ["Our DFT code, r²SCAN DFPT permittivity and Born charges with their ground state (6 atoms, 338 k-points, further k-points of its own for the field's response): 2.2 min on 4 vCPUs (AMD EPYC 9R45).", "Our DFT code, RPA@r²SCAN dielectric matrix at one q-point with its ground state (6 atoms, 4 k-points, 683 empty bands, 150 eV screening cutoff): 7 s on 16 vCPUs (Intel Xeon).", "Our DFT code, DD-RSH-CAM single point (6 atoms, 98 k-points): 29 s on 16 vCPUs (Intel Xeon).", "Our DFT code, r²SCAN single point, 2 runs (6 atoms): 4 s (100 k-points) and 13 s (338 k-points) on 4 vCPUs.", "Our DFT code, r²SCAN single point with band energies, 3 runs (6 atoms): from 6 s (98 k-points, bands at 4 k-points) to 8 s (169 k-points, bands at 88 k-points) on 4 vCPUs, summing to 21 s.", "Our DFT code, HSE06 single point (6 atoms, 98 k-points): 21 s on 16 vCPUs (AMD EPYC).", "Our DFT code, r²SCAN DFPT permittivity and Born charges with their ground state (6 atoms, 64 k-points): 5.1 min on 4 vCPUs (AMD EPYC).", "Our DFT code, r²SCAN DFPT Γ-point phonons with their ground state (6 atoms, 64 k-points): 9.5 min on 4 vCPUs (AMD EPYC).", "pydefect, finite-size charge corrections, 12 runs: 2 to 3 s each on 4 vCPUs (Intel Xeon), summing to 26 s.", "Its runs, timed or not, include those on the perfect crystal, and the semilocal search for the defect's structures."]}}